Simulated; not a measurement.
{"formula": "ScNiIn2", "space_group": "Cmcm", "property": "relaxed structure and formation energy", "method": {"name": "r²SCAN", "program": "dft", "known_error": "On alloys and other crystals with few anions or none in our tests, it missed measured formation enthalpies by 0.05 eV per atom and volumes by 1.5% on average. Its competing phases and elements may have used one too. Put on one zero, their energies agreed within 0.13 meV per atom in nine of ten, but about one magnetic run in fifty ended in another state."}, "notes": ["A learned potential took the relaxation's first steps, and DFT finished it. No distortion of lower symmetry was looked for, except any that an order of spins or orbitals brings, so the crystal may be unstable against one.", "The hull is built from a list of measured and predicted phases of these elements, in the same method. Most of those were relaxed by a learned potential and then loosely by DFT, which in a few left the potential's cell as it was.", "In our tests the cohesive energies of 22 transition metals missed by 0.4 eV per atom on average, and a compound carries its elements' errors in proportion.", "The states at the Fermi level are averaged over about 0.1 eV.", "The formation energy is relative to hcp Sc (ferromagnetic in r²SCAN, unlike the real metal; the moments lower that metal by about 40 meV per Sc atom), ferromagnetic fcc Ni and tetragonal In.", "Our list of phases has no other structure of this formula, so none was compared."], "values": {"formation_energy_eV_per_atom": -0.446, "energy_above_hull_meV_per_atom": 14, "cohesive_energy_eV_per_atom": 3.82, "band_gap_eV": 0.0, "states_at_fermi_level_per_eV_per_atom": 0.41, "unenhanced_sommerfeld_coefficient_mJ_per_K2_per_mol_of_atoms": 0.97, "density_g_per_cm3": 7.29, "volume_Å3_per_atom": 18.97, "magnetic_order": "none", "dimensions_of_bonding": 3, "is_polar": false, "nearest_neighbours_Å": {"Ni–In": 2.61, "Sc–Ni": 2.78}, "neighbours": {"Sc": "3 Ni (1 at 2.78 and 2 at 3.09 Å) and 10 In (4 at 3.08, 2 at 3.27 and 4 at 3.32 Å)", "Ni": "6 In (2 at 2.61 and 4 at 2.65 Å) and 3 Sc (1 at 2.78 and 2 at 3.09 Å)", "In": "3 Ni (1 at 2.61 and 2 at 2.65 Å), 4 In (1 at 2.91, 1 at 2.92 and 2 at 3.11 Å) and 5 Sc (2 at 3.08, 1 at 3.27 and 2 at 3.32 Å)"}, "shortest_distances_of_other_pairs_Å": {"Sc–Sc": 3.83}, "lowest_mixture_of_other_formulas": [{"formula": "Sc3Ni2In4", "space_group": "P-6", "share_of_atoms": 0.716, "formation_energy_eV_per_atom": -0.542, "structure_is_from": "our own calculations"}, {"formula": "Ni2In3", "space_group": "P-3m1", "share_of_atoms": 0.171, "formation_energy_eV_per_atom": -0.223, "structure_is_from": "the Materials Project"}, {"formula": "ScNi2In7", "space_group": "I4/mmm", "share_of_atoms": 0.114, "formation_energy_eV_per_atom": -0.297, "structure_is_from": "our own calculations"}], "energy_above_that_mixture_meV_per_atom": 14}, "structure": {"cell": {"a": 4.215, "b": 10.065, "c": 7.154}, "sites": [["Sc", "4c", 0, 0.0679, 0.25], ["Ni", "4c", 0, 0.7918, 0.25], ["In", "8f", 0, 0.3586, 0.0464]], "relaxed_in": "r²SCAN", "before_relaxation": {"source": "a calculated one from the Alexandria database", "space_group": "Cmcm", "cell": {"a": 4.269, "b": 10.127, "c": 7.216}, "sites": [["Sc", "4c", 0, 0.0674, 0.25], ["Ni", "4c", 0, 0.7934, 0.25], ["In", "8f", 0, 0.3588, 0.0457]]}}, "notes_on_the_results": {"notes": ["The relaxed crystal is itself among the listed phases, one built by analogy with a form of YNiIn₂.", "No lower state came from starting with parallel or opposed spins."]}, "run_times": {"relaxation_and_ground_state": ["The learned potential PET-OMat, first guess at the structure, which DFT may not use (8 atoms): 11 s on 4 vCPUs (AMD EPYC).", "r²SCAN single point, 8 runs (8 atoms): from 11 s (72 k-points, spin-polarised) to 26 s (240 k-points, spin-polarised, light settings) on 4 vCPUs (AMD EPYC), summing to 2.2 min.", "r²SCAN single point, 4 runs (16 atoms, spin-polarised, light settings): from 14 s (120 k-points) to 19 s (150 k-points) on 16 vCPUs (AMD EPYC), summing to 66 s.", "r²SCAN relaxation, 2 runs (8 atoms): 13 s (240 k-points, 6 steps) and 14 s (600 k-points, 4 steps) on 16 vCPUs (AMD EPYC).", "r²SCAN single point with band energies (8 atoms, 288 k-points, bands at 244 k-points): 12 s on 16 vCPUs (AMD EPYC).", "Together these used 38 vCPU-minutes."]}}